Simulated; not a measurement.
{"material": "amorphous Ta₆₅N₃₅", "nominal_atomic_percent": {"N": 35, "Ta": 65}, "how_its_cells_were_made": "The learned potential PET-MAD-S 1.6 cooled 6 melts of about 100 atoms (starting temperature 4300 to 4500 K) at 97 to 300 K/ps, with its pressure corrected to DFT's, to 45% of their starting temperature, and then to 300 K in a few ps. VASP, in r²SCAN at one k-point, without spin, then relaxed each glass's atoms and volume at 0 K. Springs keep nitrogen atoms from pairing while a cell is hot, so a real melt might lose that nitrogen as gas. So fast a quench leaves more disorder than a real glass has, and the composition may really crystallise or unmix.", "cell": "Number 2 of 6. One cell's values scatter about the glass's.", "atoms_in_the_cell": {"N": 35, "Ta": 65}, "structure": {"method": "A learned potential's quench, relaxed in r²SCAN by VASP.", "cubic_cell_side_angstrom": 11.169, "positions_angstrom": {"N": [[5.72, 3.32, 5.87], [4.55, 6.5, 4.02], [3.11, 6.54, 8.84], [10.6, 6.4, 5.26], [9.01, 8.63, 8.34], [5.01, 3.07, 3.01], [0.61, 3.46, 7.85], [6.61, 5.29, 9.17], [8.92, 7.7, 11.13], [1.21, 10.2, 0.77], [5.03, 0.62, 6.74], [9.02, 2.79, 2.07], [5.71, 7.63, 10.54], [9.31, 4.18, 4.26], [4.63, 2.46, 11.09], [6.75, 6.49, 1.89], [3.53, 10.2, 5.29], [0.46, 1.68, 6.05], [4.04, 10.15, 9.45], [5.28, 6.94, 7.14], [7.88, 3.29, 7.74], [0.65, 5.98, 8.89], [2.1, 4.53, 3.77], [9.19, 5.18, 10.21], [6.82, 10.49, 10.56], [4.41, 4.14, 8.44], [9.99, 10.9, 10.73], [9.79, 2.35, 9.61], [5.37, 10.86, 1.66], [6.32, 0.6, 3.98], [1.76, 1.99, 1.07], [0.6, 7.33, 1.34], [8.95, 9.89, 1.75], [3.25, 0.95, 3.3], [4.39, 8.47, 2.06]], "Ta": [[5.63, 4.78, 4.14], [10.35, 10.18, 3.54], [11.15, 5.34, 7.02], [7.15, 10.41, 2.67], [2.66, 3.64, 0.12], [8.41, 7.9, 2.1], [4.7, 5.62, 9.92], [10.19, 6.0, 0.79], [2.3, 4.42, 8.73], [10.13, 7.15, 9.35], [8.51, 5.17, 8.13], [1.39, 0.35, 2.28], [2.22, 8.62, 1.88], [4.29, 8.2, 5.73], [11.1, 3.15, 1.54], [2.87, 2.92, 2.82], [7.97, 3.43, 5.47], [4.11, 10.21, 3.25], [8.5, 6.13, 5.17], [8.24, 4.87, 2.58], [10.59, 9.12, 0.65], [1.79, 3.53, 5.67], [1.71, 7.9, 7.7], [3.6, 1.09, 9.95], [8.49, 10.44, 7.41], [0.28, 1.28, 10.68], [1.45, 1.55, 8.02], [7.5, 8.72, 9.86], [3.51, 5.77, 6.87], [1.7, 9.13, 4.85], [6.05, 4.94, 7.11], [6.18, 3.13, 9.42], [6.88, 1.61, 7.16], [11.03, 10.79, 6.22], [10.56, 2.15, 4.31], [3.2, 10.45, 7.36], [2.18, 0.81, 5.1], [4.48, 6.49, 1.49], [4.94, 1.92, 4.69], [1.71, 5.59, 1.86], [4.91, 9.47, 0.28], [4.05, 2.33, 7.45], [8.49, 0.76, 9.79], [2.18, 9.75, 10.24], [10.95, 7.48, 3.39], [5.83, 11.01, 8.73], [7.16, 2.22, 2.79], [2.58, 6.41, 4.42], [7.36, 5.99, 11.04], [6.08, 7.87, 3.48], [4.51, 8.2, 8.71], [1.78, 6.86, 10.45], [9.83, 2.15, 7.45], [8.32, 0.66, 4.95], [10.9, 10.08, 8.89], [10.24, 8.02, 6.59], [8.53, 3.27, 0.1], [10.93, 4.05, 9.85], [11.13, 4.84, 3.93], [5.5, 3.86, 1.16], [5.99, 10.35, 5.62], [8.35, 8.96, 4.89], [9.4, 0.76, 1.52], [7.13, 7.85, 7.12], [6.13, 1.05, 0.34]]}}, "density": {"method": "The volume that VASP's r²SCAN gave after the learned potential's quench.", "known_error": "Against 31 measured amorphous metals it was 3% high on average, and its root-mean-square error in a change was 9%.", "g_per_cm3": 14.6}, "resistivity": {"method": "Calculated by the Kubo–Greenwood formula, in r²SCAN without spin, by our plane-wave PAW DFT code, at 500 eV on a shifted 3×3×3 mesh. The formula's delta function is broadened to a half-width of 0.1 eV at 1/e of its height. The conductivity is averaged over the axes. The structure is VASP's relaxed one, with no thermal motion, so the temperature enters only by the Fermi function. Spin–orbit coupling, localisation beyond the cell, and a real sample's impurities, voids and surfaces are left out.", "known_error": "It narrowly missed our bar on 93 measured amorphous metals with under 40% of Mn, Fe and Co. It was about 10% low on average, and the root-mean-square error of the logarithm was 26% (32% among films), against 53% for one constant. By a split made afterwards, the 71 that are based on transition metals give 21% against 28%, with 83% of clearly different pairs in the right order, where our bar is 85%. All ten that measure over 300 µΩ cm came out at 0.4 to 0.7 of that. Only one of the 93 held nitrogen, and none was a boride or phosphide of an early transition metal.", "at_300_k_microohm_cm": 224.0, "at_other_broadenings_microohm_cm": {"0.05 eV": 261.0, "0.2 eV": 210.0, "0.4 eV": 207.0}, "notes_on_the_results": {"cautions": ["The ten checked alloys that were calculated at over 200 µΩ cm came out at 0.5 to 1.4 of their measured values, and mostly too low."]}}, "density_of_states": {"method": "Our sums over the same levels, in r²SCAN without spin, by our plane-wave PAW DFT code, each broadened by exp(−x²/s²) with s = 0.15 eV, and counting both spins.", "known_error": "It wasn't checked against measurements. A measured Sommerfeld coefficient is larger than the bare one, by the electrons' coupling to vibrations and spins.", "at_the_fermi_level_per_ev_and_atom": 0.41}, "run_times": ["r²SCAN ground state and Kubo–Greenwood sums in our DFT code (100 atoms): 255 s on 16 vCPUs (AMD EPYC)."]}